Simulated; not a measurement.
{"formula": "Li3FeF6", "space_group": "Pna2_1", "property": "electronic permittivity and Born charges", "method": {"name": "HSE06 perturbation theory, with the ions held, on the structure from r²SCAN+U (U = 2.5 eV on Fe), in its magnetic order", "program": "dft", "known_error": "In our tests of HSE06 on 15 magnetic insulators, beside four in which it gave no value or didn't finish, the electronic permittivity was typically 6% from the measured one, and no crystal's mean error was much over 10%, except in two compounds of Eu, whose values were 20 and 51% too high."}, "notes": ["The indices and the reflectance, at normal incidence, hold well below the gap and above the vibrations, and the polarisability is by Clausius and Mossotti's relation. A single permittivity is a mean over directions, and the single index and the reflectance follow from the mean electronic permittivity. The principal indices are listed lowest first, and the birefringence is their spread.", "Tensors have x along a and y in the plane of a and b, and a Born tensor is that of the atom at its site's listed position, with a row for each direction of the field. An element's sites are numbered in the structure's order.", "The structure's stability wasn't tested in HSE06.", "The remaining notes are on the crystal's structure and ground state.", "In our tests on five chlorides and bromides, the gap in r²SCAN with a U was up to 1.5 eV too narrow. We have tested no fluoride, whose gap may be several eV too narrow.", "r²SCAN+U can choose the wrong magnetic order, or give one to a crystal that really has none."], "caution": "The crystal's structure or ground state is in some doubt; see the notes after the results.", "values": {"electronic_permittivity": 2.16, "refractive_index": 1.47, "principal_refractive_indices": [1.451, 1.476, 1.486], "birefringence": 0.034, "reflectance_below_the_gap": 0.036, "electronic_polarisability_Å3_per_formula_unit": 6.7, "electronic_permittivity_tensor": [[2.11, 0, 0], [0, 2.18, 0], [0, 0, 2.21]], "born_charges_e": [{"site": "Li1", "mean": 1.1, "tensor": [[1.05, 0.04, -0.09], [0, 1.15, -0.04], [0.03, 0.03, 1.11]]}, {"site": "Li2", "mean": 1.13, "tensor": [[1.18, 0.02, 0.06], [0, 1.06, 0.02], [-0.05, -0.01, 1.16]]}, {"site": "Li3", "mean": 1.08, "tensor": [[0.98, 0.03, -0.09], [0, 1.12, -0.02], [-0.01, 0.03, 1.14]]}, {"site": "Fe", "mean": 3.23, "tensor": [[3.0, -0.03, 0.02], [-0.04, 3.29, -0.02], [-0.01, 0.05, 3.4]]}, {"site": "F1", "mean": -1.11, "tensor": [[-1.1, 0.32, 0.17], [0.31, -1.18, -0.19], [0.18, -0.2, -1.05]]}, {"site": "F2", "mean": -1.07, "tensor": [[-1.01, -0.39, 0.08], [-0.37, -1.25, 0.24], [0.09, 0.23, -0.96]]}, {"site": "F3", "mean": -1.09, "tensor": [[-1.0, 0.07, -0.34], [0.05, -0.87, 0.03], [-0.33, 0.03, -1.4]]}, {"site": "F4", "mean": -1.09, "tensor": [[-0.99, -0.32, 0.04], [-0.28, -1.32, 0.18], [0.08, 0.2, -0.96]]}, {"site": "F5", "mean": -1.09, "tensor": [[-1.02, 0.08, -0.35], [0.09, -0.87, 0.02], [-0.33, 0.02, -1.37]]}, {"site": "F6", "mean": -1.09, "tensor": [[-1.1, -0.38, -0.2], [-0.37, -1.13, -0.24], [-0.2, -0.23, -1.05]]}]}, "structure": {"cell": {"a": 9.52, "b": 8.434, "c": 5.003}, "sites": [["Li", "4a", 0.1026, 0.0524, 0], ["Li", "4a", 0.1247, 0.6373, 0.4916], ["Li", "4a", 0.1489, 0.4481, 0.9979], ["Fe", "4a", 0.1287, 0.2587, 0.4985], ["F", "4a", 0.0095, 0.4187, 0.675], ["F", "4a", 0.0205, 0.0918, 0.656], ["F", "4a", 0.0228, 0.2556, 0.1679], ["F", "4a", 0.2305, 0.4409, 0.3512], ["F", "4a", 0.2412, 0.2659, 0.819], ["F", "4a", 0.2489, 0.6092, 0.8155]], "relaxed_in": "r²SCAN+U (U = 2.5 eV on Fe)", "starting_structure": "a calculated one from the Materials Cloud three-dimensional crystals database, as copied in the data set Massive Atomic Diversity"}, "ground_state": {"method": "r²SCAN+U", "program": "dft", "energy_above_hull_meV_per_atom": 0, "magnetic_order": "ferromagnetic", "kind_of_order_is_decided_in_this_method": false}, "notes_on_the_results": {"notes": ["The remaining notes are on the crystal's structure and ground state.", "The magnetic order is undecided, since the lowest states are too close to rank with confidence.", "The gap depends on the order: in r²SCAN+U and on the same k-points, another state, with opposed spins and no net moment, has a gap that is 0.05 eV wider."]}, "run_times": {"this_property": ["HSE06 single point (40 atoms, 12 k-points, spin-polarised): 1.8 min on 16 vCPUs (Intel Xeon).", "HSE06 DFPT permittivity and Born charges with their ground state (40 atoms, 12 k-points, further k-points of its own for the field's response, spin-polarised): 9.1 min on 32 vCPUs (Intel Xeon).", "Together these used 5.3 vCPU-hours."]}}